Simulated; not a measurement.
{"formula": "Li2Pt(IO3)6", "space_group": "P3", "property": "point defect", "of": {"defect": "C on O's site", "site": ["O", "3d", 0.5294, 0.3875, 0.3231]}, "method": {"name": "HSE06 supercell at one k-point, with the atoms held where r²SCAN left them after a search in PBEsol, and corrected for its size", "program": "VASP 6.6.1, with our DFT code for the band gap and the permittivities, and pydefect 0.10.1 for the correction"}, "notes": ["Only the nearest neighbours are listed, so longer bonds may be left out.", "The remaining notes are on the crystal's structure and ground state.", "In our tests on compounds of Rh, Ir, Pd, Pt or Au with oxygen or a halogen, the gap in r²SCAN was typically 30 to 50% narrower than HSE06's, which may itself be too wide."], "caution": "Some of these results are doubtful; see the notes after them.", "structure": {"cell": {"a": 9.285, "c": 5.289}, "sites": [["Li", "1a", 0, 0, 0], ["Li", "1b", "1/3", "2/3", 0.4549], ["Pt", "1c", "2/3", "1/3", 0.553], ["I", "3d", 0.0072, 0.3612, 0.9132], ["I", "3d", 0.3048, 0.3024, 0.4236], ["O", "3d", 0.057, 0.2149, 0.7768], ["O", "3d", 0.1135, 0.5337, 0.6994], ["O", "3d", 0.1717, 0.7229, 0.2343], ["O", "3d", 0.2189, 0.1233, 0.2195], ["O", "3d", 0.463, 0.2088, 0.7655], ["O", "3d", 0.5294, 0.3875, 0.3231]], "relaxed_in": "r²SCAN", "starting_structure": "a guess, made by putting other elements into another crystal's structure, and relaxing or resizing it with learned potentials"}, "values": {"host_band_gap_eV": 3.54, "stable_charges": [2, 0, -1, -2], "transition_levels": [{"charges": "+2/0", "above_valence_band_eV": 1.6, "below_conduction_band_eV": 1.93}, {"charges": "0/-1", "above_valence_band_eV": 2.92, "below_conduction_band_eV": 0.61}, {"charges": "-1/-2", "above_valence_band_eV": 3.16, "below_conduction_band_eV": 0.38}]}, "ground_state": {"method": "r²SCAN", "program": "our DFT code", "energy_above_hull_meV_per_atom": 0, "magnetic_order": "none"}, "notes_on_the_results": {"notes": ["Charges from +2 to −2 were calculated, in a supercell of 81 atoms whose images lie 10.7 Å apart. There, at one mean-value k-point, away from Γ, VASP relaxed 19 defect structures with PBEsol, and then, with r²SCAN, the best at each charge that the defect held. A relaxation stops, often at its first step in the second functional, once it is predicted to gain under 4 meV more in the first or 8 meV in the second, and that gain is counted. One that runs out of steps may have up to 50 meV left. The size correction (after Kumagai and Oba) uses a static permittivity of 7.0 to 9.1 by axis. Of three sites it is on the one that is lowest at a charge of −2, by 0.46 and 0.71 eV in PBEsol. Its other charges were started only there, and on another site its levels may differ. Of the six sites that O has, only three were calculated.", "VASP then ran HSE06 on five of the defect's structures and on the perfect cell, with the atoms held. Those are the states that were stable in r²SCAN or might become so, and the hybrid hasn't tested any other charge. The valence-band top is the perfect cell's highest level, moved by r²SCAN's step from its k-point to the true top, and the gap of 3.5 eV is HSE06's by our DFT code. These values leave out spin–orbit coupling, which narrows the ground state's gap by 0.04 eV.", "As the Fermi level rises through the gap, the defect's charge goes from +2 to 0, then −1, then −2. (+2/0) lies 1.60 eV above the valence-band top and 1.93 eV below the conduction-band bottom. It takes more than one electron at once (negative U), and there the charge +1 lies 0.27 eV higher. (0/−1) lies 2.92 eV above the valence-band top and 0.61 eV below the conduction-band bottom. (−1/−2) lies 3.16 eV above the valence-band top and 0.38 eV below the conduction-band bottom.", "Counting from the valence-band top, the study from r²SCAN's energies, in the same gap, has (+2/0) at 1.60 eV; (0/−1) at 2.92 eV; (−1/−2) at 3.21 eV.", "At a charge of −2, it has 1 O at 1.21 Å and 1 Pt at 2.08 Å, where O had 1 I at 1.90 Å and 1 Pt at 2.00 Å (of which 1 I is now 2.74 Å away), and lies 0.6 Å off the site, and one O atom has moved 1.6 Å towards the defect's site. At a charge of −1, with one unpaired electron and 70% of the atoms' spin on one Pt, one C and one I, it has 1 O at 1.20 Å and 1 Pt at 1.99 Å, where O had 1 I at 1.90 Å and 1 Pt at 2.00 Å (of which 1 I is now 2.45 Å away), and lies 0.6 Å off the site, and one O atom has moved 1.6 Å towards the defect's site. At a charge of 0, it has 1 O at 1.18 Å and 1 Pt at 1.93 Å, where O had 1 I at 1.90 Å and 1 Pt at 2.00 Å (of which 1 I is now 2.36 Å away), and lies 0.8 Å off the site, and one O atom has moved 1.8 Å towards the defect's site. At a charge of +2, it has 1 O at 1.18 Å and 1 Pt at 1.95 Å, where O had 1 I at 1.90 Å and 1 Pt at 2.00 Å (of which 1 I is now 2.41 Å away), and lies 1.0 Å off the site, and one O atom has moved 1.3 Å towards the defect's site.", "At a charge of −2, HSE06 leaves a force of 1.4 eV/Å, net of any in the perfect cell, on an atom, so that state might gain up to some tenths of an eV by relaxing.", "At a charge of 0 at least one starting structure didn't settle, or rearranged the whole cell, and is left out. Not every starting structure settled in the search for a distortion that traps a hole at a charge of −2, so a lower state at a charge of −1 may have been missed.", "In the study in r²SCAN, the last electron at a charge of −1 and −2 is bound hardly more deeply, if at all, than one that traps itself in the perfect crystal, which gains 0.83 eV with its self-interaction avoided. So it may belong or pass to the host, and those charges may not be stable. In such a compound of Pt, HSE06's gap may be too wide as well as too narrow, and the levels' depths err with it."], "on_the_method": {"known_error": "Only two deep acceptors' levels were checked, which were 0.06 and 0.13 eV deeper than measured."}}, "run_times": {"this_property": ["Our DFT code, r²SCAN single point (27 atoms, 36 k-points): 47 s on 4 vCPUs (Intel Xeon).", "Our DFT code, HSE06 single point with band energies (27 atoms, 36 k-points, bands at 4 k-points): 3.2 min on 16 vCPUs (AMD EPYC).", "Our DFT code, r²SCAN single point with band energies (27 atoms, 48 k-points, bands at 4 k-points): 47 s on 4 vCPUs (Intel Xeon).", "Our DFT code, r²SCAN DFPT Γ-point phonons, permittivity and Born charges with their ground state (27 atoms, 36 k-points, further k-points of its own for the field's response): 3.4 min on 16 vCPUs (Intel Xeon).", "pydefect, finite-size charge corrections, 33 runs: 2 to 4 s each on 4 vCPUs, summing to 81 s.", "Its runs, timed or not, include those on the perfect crystal, and the semilocal search for the defect's structures."]}}